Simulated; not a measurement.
{"formula": "CuSbSe", "space_group": "Pnma", "property": "electric field gradients and quadrupole couplings", "method": {"name": "r²SCAN", "program": "dft", "known_error": "In our tests on 74 crystals, 83 quadrupole couplings of various elements lay typically 10% from the measured ones, and within 25% four times in five, though small ones can be far off."}, "notes": ["The gradients are for atoms at rest. Vzz is the tensor's principal value of largest size. A coupling is the size of eQVzz/h, for the isotope's tabulated quadrupole moment Q (Stone, IAEA, INDC(NDS)-0833, 2021).", "Spin–orbit coupling is left out, which can move the gradients at and beside Sb. In our tests it moved some heavy elements' by next to nothing, and Bi's in Bi₂Se₃ by over half.", "The remaining notes are on the crystal's structure and ground state.", "r²SCAN puts Cu's and Ag's filled d levels too high, so such a compound's gap is typically 0.6 to 1.1 eV too narrow, and can close."], "caution": "Some of these results are doubtful; see the notes after them.", "structure": {"cell": {"a": 12.319, "b": 4.122, "c": 5.862}, "sites": [["Cu", "4c", 0.1805, 0.25, 0.0625], ["Sb", "4c", 0.0173, 0.25, 0.3347], ["Se", "4c", 0.3223, 0.25, 0.3449]], "relaxed_in": "r²SCAN", "starting_structure": "a guess, made by putting other elements into another crystal's structure, and relaxing or resizing it with learned potentials"}, "values": {"sites": {"Cu": {"Vzz_1e21_V_per_m2": 4.69, "asymmetry": 0.47, "Vzz_axis": "at 68° to its shortest bond (to Se)", "isotope": "63Cu", "quadrupole_coupling_size_MHz": 24.9, "highest_NQR_line_MHz": 12.9}, "Sb": {"Vzz_1e21_V_per_m2": 21.4, "asymmetry": 1.0, "isotope": "121Sb", "quadrupole_coupling_size_MHz": 281, "highest_NQR_line_MHz": 74.4}, "Se": {"Vzz_1e21_V_per_m2": 29.6, "asymmetry": 0.01}}}, "ground_state": {"method": "r²SCAN", "program": "dft", "energy_above_hull_meV_per_atom": 0, "magnetic_order": "none"}, "notes_on_the_results": {"notes": ["By Löwdin's projections, Cu's d orbitals hold 9.80 electrons, and dxy + dx²−y² − (dxz + dyz)/2 − dz² is +0.02, with z along the axis of Vzz. These counts move charge from anions to cations, so they compare only between sites with like neighbours, and to about 0.03 electron. A positive imbalance makes Vzz more positive, but uneven p orbitals, which aren't counted, often outweigh it.", "At Sb and Se, a coarser mesh of k-points may change the gradient by up to a quarter, or by 0.04 × 10²¹ V/m² where it is small.", "Where the asymmetry is near 1, Vzz's sign and axis say little."]}, "run_times": {"this_property": ["r²SCAN single point with electric field gradients (12 atoms, 640 k-points): 23 s on 16 vCPUs (AMD EPYC).", "r²SCAN single point with electric field gradients (12 atoms, 288 k-points): 36 s on 4 vCPUs (AMD EPYC).", "r²SCAN single point (12 atoms, 288 k-points): 76 s on 4 vCPUs (AMD EPYC).", "Together these used 14 vCPU-minutes."]}}